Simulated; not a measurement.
{"formula": "RhPtCuSn", "space_group": "F-43m", "property": "relaxed structure and formation energy", "method": {"name": "r²SCAN", "program": "our DFT code", "known_error": "On alloys and other crystals with few anions or none in our tests, it missed measured formation enthalpies by 0.05 eV per atom and volumes by 1.5% on average. Its competing phases and elements may have used any of our builds. Put on one zero, their energies agreed within 0.13 meV per atom in nine of ten, but about one magnetic run in fifty ended in another state."}, "notes": ["A learned potential took the relaxation's first steps, and DFT finished it. No distortion of lower symmetry was looked for, except any that an order of spins or orbitals brings, so the crystal may be unstable against one.", "The values with spin–orbit coupling rest on a further run, with no atom moved. All the others leave it out. In our tests on six compounds, our DFT code and VASP differed by 0.01 eV per atom on average in the coupling's effect on the formation energy.", "The hull is built from a list of measured and predicted phases of these elements, in the same method. Most of those were relaxed by a learned potential and then loosely by DFT, which in a few left the potential's cell as it was.", "In our tests the cohesive energies of 22 transition metals missed by 0.4 eV per atom on average, and a compound carries its elements' errors in proportion.", "The states at the Fermi level are averaged over about 0.1 eV.", "The formation energy is relative to fcc Rh, fcc Pt, fcc Cu and grey Sn.", "Our list of phases has no other structure of this formula, so none was compared.", "r²SCAN puts grey tin, the reference for Sn, about 0.1 eV per atom too far below white tin, the metal (against the real difference in Mehl et al., arXiv:2010.07168). So a metal's formation energy can be about 0.1 eV too high for each Sn atom, as our fit to measured intermetallics also finds, with a wide scatter. That changes its energy above the hull only where elemental Sn is a competing phase."], "caution": "Some of these results are doubtful; see the notes after them.", "values": {"formation_energy_eV_per_atom": -0.332, "energy_above_hull_meV_per_atom": 53, "cohesive_energy_eV_per_atom": 4.9, "band_gap_eV": 0.0, "states_at_fermi_level_per_eV_per_atom": 0.67, "unenhanced_sommerfeld_coefficient_mJ_per_K2_per_mol_of_atoms": 1.59, "density_g_per_cm3": 13.22, "volume_Å3_per_atom": 15.08, "magnetic_order": "none", "list_of_orders": [{"order": "parallel spins (0.2 μB on Rh)", "energy_meV_per_magnetic_atom": -3.2}, {"order": "no moments", "energy_meV_per_magnetic_atom": 0}], "formation_energy_with_spin_orbit_eV_per_atom": -0.312, "band_gap_with_spin_orbit_eV": 0.0, "states_at_fermi_level_with_spin_orbit_per_eV_per_atom": 0.68, "dimensions_of_bonding": 3, "is_polar": false, "nearest_neighbours_Å": {"Pt–Cu": 2.7, "Rh–Cu": 2.7, "Rh–Sn": 2.7}, "neighbours": {"Rh": "4 Cu at 2.70 Å, 4 Sn at 2.70 Å and 6 Pt at 3.11 Å", "Pt": "4 Cu at 2.70 Å, 4 Sn at 2.70 Å and 6 Rh at 3.11 Å", "Cu": "4 Pt at 2.70 Å, 4 Rh at 2.70 Å and 6 Sn at 3.11 Å", "Sn": "4 Rh at 2.70 Å, 4 Pt at 2.70 Å and 6 Cu at 3.11 Å"}, "lowest_mixture_of_other_formulas": [{"formula": "Rh2CuSn", "space_group": "Fm-3m", "share_of_atoms": 0.5, "formation_energy_eV_per_atom": -0.368, "structure_is_from": "the Materials Project"}, {"formula": "Pt4Cu3Sn", "space_group": "I4/mmm", "share_of_atoms": 0.333, "formation_energy_eV_per_atom": -0.301, "structure_is_from": "Alexandria"}, {"formula": "PtSn", "space_group": "P6_3/mmc", "share_of_atoms": 0.167, "formation_energy_eV_per_atom": -0.607, "structure_is_from": "the Materials Project"}], "energy_above_that_mixture_meV_per_atom": 53}, "structure": {"cell": {"a": 6.226}, "sites": [["Rh", "4a", 0, 0, 0], ["Pt", "4b", 0.5, 0.5, 0.5], ["Cu", "4c", 0.25, 0.25, 0.25], ["Sn", "4d", 0.75, 0.75, 0.75]], "relaxed_in": "r²SCAN", "before_relaxation": {"source": "a calculated one from the Alexandria database", "space_group": "F-43m", "cell": {"a": 6.297}, "sites": [["Rh", "4a", 0, 0, 0], ["Pt", "4b", 0.5, 0.5, 0.5], ["Cu", "4c", 0.25, 0.25, 0.25], ["Sn", "4d", 0.75, 0.75, 0.75]]}}, "notes_on_the_results": {"notes": ["In a separate calculation of its elastic constants at 0 K, a strain lowered the structure's energy, so it came out mechanically unstable. These values are for it undistorted.", "This is the lowest state found from five collinear starts. The list's distances and energies, per Rh, are from rougher runs with fewer k-points, on the structure relaxed from parallel spins. With the two compared states relaxed and with the full k-points, the lowest of them loses its moments."]}, "run_times": {"relaxation_and_ground_state": ["The learned potential PET-MAD, first guess at the structure, which DFT may not use (4 atoms): 9 s on 4 vCPUs (AMD EPYC).", "Our DFT code, r²SCAN single point, 7 runs: from 5 s (4 atoms, 8×8×8 k-mesh, light settings) to 42 s (8 atoms, 256 k-points, spin-polarised, light settings) on 4 vCPUs (AMD EPYC), summing to 92 s.", "Our DFT code, r²SCAN relaxation, 2 runs (4 atoms, 4 steps): 8 s (9×9×9 k-mesh) and 15 s (15×15×15 k-mesh) on 4 vCPUs (AMD EPYC).", "Our DFT code, r²SCAN relaxation, 4 runs (4 atoms, 15×15×15 k-mesh, spin-polarised, 4 steps): 14 to 17 s each on 16 vCPUs (AMD EPYC), summing to 62 s.", "Our DFT code, r²SCAN single point with band energies (4 atoms, 9×9×9 k-mesh, bands at 132 k-points): 9 s on 4 vCPUs (AMD EPYC).", "Our DFT code, r²SCAN single point with density of states (4 atoms, 13×13×13 k-mesh): 10 s on 4 vCPUs (AMD EPYC).", "Our DFT code, r²SCAN+SOC single point with density of states (4 atoms, 13×13×13 k-mesh): 13 s on 16 vCPUs (AMD EPYC).", "Together these used 30 vCPU-minutes."]}}